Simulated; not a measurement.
{"formula": "Zr3Mn2", "space_group": "C2/c", "property": "electric field gradients and quadrupole couplings", "method": {"name": "r²SCAN", "program": "dft", "known_error": "In our tests on 74 crystals, none a known magnet or with a U, 83 quadrupole couplings lay typically 10% from the measured ones, but small ones can be far off, and in four salts with nearly degenerate d orbitals Fe's Mössbauer splittings were mostly 1.6 to 3 times too large."}, "notes": ["The gradients are for atoms at rest. Vzz is the tensor's principal value of largest size. A coupling is the size of eQVzz/h, for the isotope's tabulated quadrupole moment Q (Stone, IAEA, INDC(NDS)-0833, 2021). A site's number counts its element's sites in the structure's order.", "The gradients are those of the magnetic state, whose order, uneven filling of the orbitals or slight distortion can give a site a gradient or an asymmetry that the structure's symmetry forbids. Where it makes a site's atoms differ, the largest is given. An NQR line leaves out the hyperfine field of that order, which would split it.", "The remaining notes are on the crystal's structure and ground state.", "r²SCAN can give a metal moments that are too large, or that the real one lacks, and can choose the wrong order.", "r²SCAN's large moments on Mn made several metals' volumes over 5% too large in our tests."], "caution": "Some of these results are doubtful; see the notes after them.", "values": {"sites": {"Zr1": {"Vzz_1e21_V_per_m2": 5.0, "asymmetry": 0.15, "isotope": "91Zr", "quadrupole_coupling_size_MHz": 21.3, "highest_NQR_line_MHz": 6.35}, "Zr2": {"Vzz_1e21_V_per_m2": 1.95, "asymmetry": 0.89, "isotope": "91Zr", "quadrupole_coupling_size_MHz": 8.31, "highest_NQR_line_MHz": 2.24}, "Mn": {"Vzz_1e21_V_per_m2": -3.16, "asymmetry": 0.7, "Vzz_axis": "at 16° to its shortest bond (to Mn)", "isotope": "55Mn", "quadrupole_coupling_size_MHz": 25.2, "highest_NQR_line_MHz": 7.01}}}, "structure": {"cell": {"a": 7.62, "b": 7.567, "c": 7.578, "beta": 114.47}, "sites": [["Zr", "4e", 0, 0.1827, 0.25], ["Zr", "8f", 0.1799, 0.4453, 0.9618], ["Mn", "8f", 0.1006, 0.179, 0.6488]], "relaxed_in": "r²SCAN", "starting_structure": "a calculated one from the Open Quantum Materials Database"}, "ground_state": {"method": "r²SCAN", "program": "dft", "energy_above_hull_meV_per_atom": 103, "magnetic_order": "ferromagnetic"}, "notes_on_the_results": {"notes": ["By Löwdin's projections, Mn's d orbitals hold 5.61 electrons, and dxy + dx²−y² − (dxz + dyz)/2 − dz² is −0.05, with z along the axis of Vzz. These counts move charge from anions to cations, so they compare only between sites with like neighbours, and to about 0.03 electron. A positive imbalance makes Vzz more positive, but uneven p orbitals, which aren't counted, often outweigh it.", "At Zr1 and Zr2, a coarser mesh of k-points may change the gradient by up to a quarter, or by 0.04 × 10²¹ V/m² where it is small.", "Where the asymmetry is near 1, Vzz's sign and axis say little."]}, "run_times": {"this_property": ["r²SCAN single point with electric field gradients, 2 runs (10 atoms, spin-polarised): 94 s (980 k-points) and 3.5 min (2,250 k-points) on 16 vCPUs (Intel Xeon).", "r²SCAN single point (10 atoms, 484 k-points, spin-polarised): 35 s on 16 vCPUs (AMD EPYC).", "Together these used 90 vCPU-minutes."]}}